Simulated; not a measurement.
{"formula": "Rh2HfSi", "space_group": "Cmcm", "property": "relaxed structure and formation energy", "method": {"name": "r²SCAN", "program": "dft", "known_error": "On alloys and other crystals with few anions or none in our tests, it missed measured formation enthalpies by 0.05 eV per atom and volumes by 1.5% on average. Its competing phases and elements may have used any of our builds. Put on one zero, their energies agreed within 0.13 meV per atom in nine of ten, but about one magnetic run in fifty ended in another state."}, "notes": ["A learned potential took the relaxation's first steps, and DFT finished it. No distortion of lower symmetry was looked for, except any that an order of spins or orbitals brings, so the crystal may be unstable against one.", "The values with spin–orbit coupling rest on a further run, with no atom moved. All the others leave it out.", "The hull is built from a list of measured and predicted phases of these elements, in the same method. Most of those were relaxed by a learned potential and then loosely by DFT, which in a few left the potential's cell as it was.", "In our tests the cohesive energies of 22 transition metals missed by 0.4 eV per atom on average, and a compound carries its elements' errors in proportion.", "The states at the Fermi level are averaged over about 0.1 eV.", "The formation energy is relative to fcc Rh, hcp Hf and diamond Si."], "caution": "Some of these results are doubtful; see the notes after them.", "structure": {"cell": {"a": 3.474, "b": 9.95, "c": 6.997}, "sites": [["Rh", "8f", 0, 0.1379, 0.0498], ["Hf", "4c", 0, 0.4522, 0.25], ["Si", "4c", 0, 0.732, 0.25]], "relaxed_in": "r²SCAN", "before_relaxation": {"source": "a calculated one from the Open Quantum Materials Database", "space_group": "Cmcm", "cell": {"a": 3.51, "b": 9.993, "c": 7.029}, "sites": [["Rh", "8f", 0, 0.1373, 0.0492], ["Hf", "4c", 0, 0.4504, 0.25], ["Si", "4c", 0, 0.7308, 0.25]]}}, "values": {"formation_energy_eV_per_atom": -1.03, "energy_above_hull_meV_per_atom": 20, "cohesive_energy_eV_per_atom": 6.51, "band_gap_eV": 0.0, "states_at_fermi_level_per_eV_per_atom": 0.53, "unenhanced_sommerfeld_coefficient_mJ_per_K2_per_mol_of_atoms": 1.24, "density_g_per_cm3": 11.33, "volume_Å3_per_atom": 15.12, "magnetic_order": "none", "formation_energy_with_spin_orbit_eV_per_atom": -1.03, "band_gap_with_spin_orbit_eV": 0.0, "states_at_fermi_level_with_spin_orbit_per_eV_per_atom": 0.52, "dimensions_of_bonding": 3, "is_polar": false, "nearest_neighbours_Å": {"Rh–Si": 2.42, "Hf–Si": 2.78}, "neighbours": {"Rh": "3 Si (2 at 2.42 and 1 at 2.46 Å), 4 Rh (1 at 2.80, 1 at 2.83 and 2 at 2.91 Å) and 5 Hf (2 at 2.87, 2 at 2.90 and 1 at 3.43 Å)", "Hf": "3 Si (1 at 2.78 and 2 at 2.80 Å), 10 Rh (4 at 2.87, 4 at 2.90 and 2 at 3.43 Å) and 4 Hf (2 at 3.47 and 2 at 3.63 Å)", "Si": "6 Rh (4 at 2.42 and 2 at 2.46 Å) and 3 Hf (1 at 2.78 and 2 at 2.80 Å)"}, "shortest_distances_of_other_pairs_Å": {"Si–Si": 3.47}, "lowest_mixture_of_other_formulas": [{"formula": "Hf2Rh3Si2", "space_group": "Pbam", "share_of_atoms": 0.583, "formation_energy_eV_per_atom": -1.082, "structure_is_from": "our own calculations"}, {"formula": "Hf2Rh5Si", "space_group": "Pbam", "share_of_atoms": 0.222, "formation_energy_eV_per_atom": -1.021, "structure_is_from": "Alexandria"}, {"formula": "HfRh4Si2", "space_group": "Pnma", "share_of_atoms": 0.194, "formation_energy_eV_per_atom": -0.99, "structure_is_by_analogy": true}], "energy_above_that_mixture_meV_per_atom": 20}, "notes_on_the_results": {"notes": ["Learned potentials relaxed some other structures of this formula and put them higher, and DFT didn't calculate them, so one may still be lower.", "No lower state came from starting with parallel spins."]}, "run_times": {"relaxation_and_ground_state": ["The learned potential PET-MAD, first guess at the structure, which DFT may not use (8 atoms): 13 s on 4 vCPUs (AMD EPYC).", "r²SCAN single point, 5 runs (8 atoms): from 9 s (300 k-points, light settings) to 20 s (750 k-points) on 4 vCPUs (AMD EPYC), summing to 70 s.", "r²SCAN relaxation, 2 runs (8 atoms): 15 s (750 k-points, 5 steps) and 16 s (324 k-points, 6 steps) on 16 vCPUs (AMD EPYC).", "r²SCAN single point with band energies (8 atoms, 400 k-points, bands at 318 k-points): 12 s on 16 vCPUs (AMD EPYC).", "r²SCAN single point with density of states (8 atoms, 144 k-points, 1,152-point k-mesh for the density of states): 19 s on 4 vCPUs (AMD EPYC).", "r²SCAN+SOC single point with density of states (8 atoms, 144 k-points, 1,152-point k-mesh for the density of states): 24 s on 16 vCPUs (AMD EPYC).", "Together these used 25 vCPU-minutes."]}}